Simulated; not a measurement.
{"material": "P6₃/mmc WB₂(0001) on Pm-3m LaPb₃(111)", "family": "joints between two conductors", "design": {"substrate": "LaPb3", "film": "WB2", "fit": 1}, "method": "One abrupt interface between two stoichiometric slabs in vacuum, at 0 K, with the film strained to the substrate. Indices are on the axes of each space group's standard setting. Each crystal was relaxed beforehand in r²SCAN+rVV10 in VASP. The learned potential PET-MAD ranked its faces and endings, and with D3 chose the arrangement, and but for magnetic metals and some other magnets set the film's thinning and inner displacements and each slab's far face, which DFT holds as they are. r²SCAN+rVV10 in our DFT code (PAW, 480 eV, dipole correction) relaxed up to 6 Å on each side of the interface, and the same atoms of each slab alone, for up to three pairs of endings. The values are those of the pair with the highest work of separation less the cost of its two cuts, which is the potential's less what the bare slabs gain in DFT.", "check_against_measurements": {"summary": "The works were compared with published values for 30 pairs. The 6 pairs of solid elements, whose values rest on estimated surface energies, were 0.27 J/m² off (root mean square), but the 24 of a metal on a carbide, nitride or boride, mostly measured as liquid drops and then raised by 28% (the median by which the solid metals' calculated surface energies exceed their liquids' measured surface tensions), were 1.3 J/m² too high on average, and their differences hardly beat predicting none (1.15 against 1.26 J/m²). The work functions of 41 faces, nearly all of elements, were 0.31 eV off, and 0.11 eV too low on average. Works between other compounds, and the distance, are unchecked. About a fifth of the library was added after this comparison: most of its magnets, ordered alloys and semimetals, every crystal of over 24 atoms, and those with Pr, Nd or a noble gas.", "properties": {"work of separation": {"bar": "missed, with an error in a change of 1.18 J/m², against a bar of 0.45 and 1.44 for predicting no change", "least_change_taken_as_resolved": "1.45 J/m²"}, "contact potential": {"bar": "missed, with an error in a change of 0.41 eV, against a bar of 0.30 and 0.82 for predicting no change", "least_change_taken_as_resolved": "0.45 eV"}}}, "warnings": ["Nothing tests how far the two crystals would react in time, or whether this interface could be grown. Other faces, endings or oxygen contents can give very different values."], "substrate": {"formula": "LaPb3", "space_group": "Pm-3m", "lattice_lengths_A": [4.921, 4.921, 4.921], "face": "(111)", "cells_in_the_ending": 1, "outer_planes_before_relaxing": "LaPb₃, LaPb₃ at 2.8 Å", "on_the_relaxed_bare_face": "each element's outermost atom lies at a depth of 0.0 Å for Pb and 0.3 Å for La", "bare_work_function_eV": 3.7}, "film": {"formula": "WB2", "space_group": "P6_3/mmc", "lattice_lengths_A": [3.006, 3.006, 13.93], "face": "(0001)", "cells_in_the_ending": 1, "outer_planes_before_relaxing": "W, B at 1.6 Å, B at 2.2 Å", "on_the_relaxed_bare_face": "each element's outermost atom lies at a depth of 0.0 Å for W and 1.5 Å for B", "note": "The lattice lengths are the unstrained crystal's, and the bare levels the strained film's.", "bare_work_function_eV": 4.9}, "fit": "16 cells of WB₂(0001) on 3 of LaPb₃(111), with [2-1-10] along [1-21], in 125.8 Å² and 252 atoms; the film is strained by +0.2% and +0.2% in the plane and +0.0% along its normal", "values": {"work_of_separation_J_per_m2": 2.64, "shortest_distance_across_A": 2.78, "contact_potential_eV": 1.2}, "standard_errors": {}, "definitions": {"work_of_separation_J_per_m2": "The energy to part the interface into two relaxed slabs, with the film still strained.", "shortest_distance_across_A": "The shortest distance between an atom of the substrate and one of the film.", "contact_potential_eV": "The film's work function less the substrate's, on the bare faces that join."}, "search": ["the learned potential PET-MAD, with D3's dispersion, relaxed 32 placings of 2 pairs of endings, and has a work of separation of 2.94 J/m² for this one", "LaPb₃ ends, before relaxing and in one cell of its face, in LaPb₃, LaPb₃ at 2.8 Å", "WB₂ ends, before relaxing and in one cell of its face, in W, B at 1.6 Å, B at 2.2 Å"], "other_endings": ["in the same DFT with WB₂ ending in B₂, W at 1.6 Å, which ranks 0.88 J/m² behind: contact potential +2.71 eV and work of separation 1.71 J/m², with a bare work function of 6.41 eV for WB₂ and B–Pb nearest across (its joined cell's furthest atom, of La, moved 0.30 Å)"], "bonding": "shortest distance across 2.78 Å (W–Pb, the film's atom first); contacts within 1.17 times their covalent radii and 0.7 Å of both atoms' shortest: W–Pb 17.5 per nm² at 2.78–3.44 Å, W–La 4.8 per nm² at 3.07–3.57 Å", "structure": {"cell_A": [[0.0, 12.054, 0.0], [-10.439, -6.027, 0.0], [0.0, 0.0, 40.32]], "symbols": "La Pb Pb Pb La Pb Pb Pb La Pb Pb Pb La Pb Pb Pb La Pb Pb Pb La Pb Pb Pb La Pb Pb Pb La Pb Pb Pb La Pb Pb Pb La Pb Pb Pb La Pb Pb Pb La Pb Pb Pb La Pb Pb Pb La Pb Pb Pb La Pb Pb Pb B B W B B W B B W B B W B B W B B W B B W B B W B B W B B W B B W B B W B B W B B W B B W B B W B B W B B W B B W B B W B B W B B W B B W B B W B B W B B W B B W B B W B B W B B W B B W B B W B B W B B W B B W B B W B B W B B W B B W B B W B B W B B W B B W B B W B B W B B W B B W B B W B B W B B W B B W B B W B B W B B W B B W B B W B B W B B W B B W B B W B B W B B W B B W B B W", "substrate_atoms": 60, "positions_from_the_learned_potential_A": [[-6.97, 4.02, 7.25], [-1.76, 1.02, 6.97], [-3.49, 4.0, 6.97], [-5.21, 1.02, 6.96], [-6.97, 0.0, 9.99], [-5.16, 2.98, 9.84], [-3.48, 0.08, 9.83], [-8.77, 2.98, 9.84], [-3.48, 2.01, 12.71], [-8.7, 5.02, 12.71], [-6.96, 2.01, 12.71], [-5.22, 5.02, 12.71], [-6.98, 4.03, 15.68], [-1.74, 1.03, 15.45], [-3.47, 4.05, 15.39], [-5.21, 1.03, 15.44], [-6.93, 0.01, 18.21], [-5.02, 3.2, 18.59], [-3.5, -0.09, 18.48], [-8.56, 2.89, 18.6], [-0.01, 4.02, 7.25], [-5.24, 7.04, 6.97], [-6.97, -2.02, 6.97], [-8.69, -5.0, 6.96], [-0.01, 0.0, 9.99], [-8.64, -3.05, 9.84], [-6.96, 6.11, 9.83], [-1.81, 2.98, 9.84], [-6.96, -4.02, 12.71], [-1.74, 5.02, 12.71], [-10.44, -4.02, 12.71], [-8.7, -1.0, 12.71], [-10.43, -1.99, 15.66], [-5.23, 7.03, 15.43], [-6.95, -2.01, 15.45], [-8.72, -5.02, 15.43], [-0.01, 0.04, 18.21], [-8.76, -3.13, 18.59], [-7.21, 6.0, 18.6], [-1.82, 3.26, 18.59], [-3.49, -2.01, 7.25], [-8.72, 1.02, 6.97], [-0.01, 10.03, 6.97], [-1.73, 7.05, 6.96], [-3.49, 6.03, 9.99], [-1.68, 9.0, 9.84], [-0.0, 6.11, 9.83], [-5.29, -3.04, 9.84], [0.0, 8.04, 12.71], [-5.22, -1.0, 12.71], [-3.48, 8.04, 12.71], [-1.74, 11.05, 12.71], [-3.48, -2.0, 15.62], [-8.67, 1.0, 15.43], [-10.44, 4.03, 15.44], [-1.71, 7.05, 15.43], [-3.44, 6.04, 18.11], [-1.85, 9.1, 18.48], [-10.14, -0.03, 18.6], [-5.01, 9.04, 18.51], [-5.18, 4.21, 33.34], [-4.31, 5.72, 33.36], [-3.44, 4.22, 31.78], [-4.31, 5.72, 30.19], [-3.44, 4.21, 29.54], [-4.31, 5.72, 27.98], [-5.18, 4.21, 26.39], [-3.44, 4.21, 26.39], [-4.31, 5.72, 24.82], [-3.44, 4.2, 23.22], [-4.28, 5.73, 22.59], [-3.45, 4.22, 21.05], [-5.18, 7.23, 33.34], [-4.31, 8.73, 33.36], [-3.44, 7.23, 31.78], [-4.31, 8.73, 30.19], [-3.44, 7.23, 29.54], [-4.31, 8.73, 27.98], [-5.18, 7.23, 26.39], [-3.44, 7.23, 26.39], [-4.32, 8.74, 24.81], [-3.44, 7.24, 23.22], [-4.35, 8.76, 22.56], [-3.44, 7.3, 21.06], [-5.18, -1.81, 33.34], [-4.31, -0.31, 33.36], [-3.44, -1.81, 31.78], [-4.31, -0.31, 30.19], [-3.44, -1.81, 29.54], [-4.31, -0.31, 27.98], [-5.18, -1.81, 26.39], [-3.44, -1.81, 26.39], [-4.31, -0.3, 24.81], [-3.44, -1.81, 23.22], [-4.28, -0.29, 22.57], [-3.44, -1.81, 21.07], [-5.18, 1.2, 33.34], [-4.31, 2.71, 33.36], [-3.44, 1.2, 31.78], [-4.31, 2.71, 30.19], [-3.44, 1.2, 29.54], [-4.31, 2.71, 27.98], [-5.18, 1.2, 26.39], [-3.44, 1.2, 26.39], [-4.32, 2.71, 24.81], [-3.45, 1.21, 23.22], [-4.34, 2.71, 22.56], [-3.43, 1.27, 21.04], [-2.57, 5.72, 33.34], [-1.7, 7.23, 33.36], [-0.83, 5.72, 31.78], [-1.7, 7.23, 30.19], [-0.83, 5.72, 29.54], [-1.7, 7.23, 27.98], [-2.57, 5.72, 26.39], [-0.83, 5.72, 26.39], [-1.71, 7.23, 24.81], [-0.85, 5.71, 23.22], [-1.69, 7.24, 22.57], [-1.0, 5.69, 21.06], [-2.57, 8.73, 33.34], [-1.7, 10.24, 33.36], [-0.83, 8.74, 31.78], [-1.7, 10.24, 30.19], [-0.83, 8.73, 29.54], [-1.7, 10.24, 27.98], [-2.57, 8.73, 26.39], [-0.83, 8.73, 26.39], [-1.7, 10.23, 24.82], [-0.83, 8.73, 23.23], [-1.71, 10.2, 22.58], [-0.74, 8.74, 21.06], [-2.57, -0.31, 33.34], [-1.7, 1.2, 33.36], [-0.83, -0.3, 31.78], [-1.7, 1.2, 30.19], [-0.83, -0.31, 29.54], [-1.7, 1.2, 27.98], [-2.57, -0.31, 26.39], [-0.83, -0.31, 26.39], [-1.71, 1.2, 24.82], [-0.84, -0.31, 23.24], [-1.71, 1.21, 22.58], [-0.87, -0.33, 21.11], [-2.57, 2.71, 33.34], [-1.7, 4.21, 33.36], [-0.83, 2.71, 31.78], [-1.7, 4.21, 30.19], [-0.83, 2.71, 29.54], [-1.7, 4.21, 27.98], [-2.57, 2.71, 26.39], [-0.83, 2.71, 26.39], [-1.71, 4.21, 24.81], [-0.82, 2.7, 23.23], [-1.7, 4.17, 22.57], [-0.72, 2.6, 21.07], [-10.4, 1.2, 33.34], [-9.53, 2.71, 33.36], [-8.66, 1.2, 31.78], [-9.53, 2.71, 30.19], [-8.66, 1.2, 29.54], [-9.53, 2.71, 27.98], [-10.4, 1.2, 26.39], [-8.66, 1.2, 26.39], [-9.53, 2.71, 24.82], [-8.68, 1.2, 23.23], [-9.5, 2.72, 22.58], [-8.65, 1.18, 21.05], [-10.4, 4.21, 33.34], [-9.53, 5.72, 33.36], [-8.66, 4.22, 31.78], [-9.53, 5.72, 30.19], [-8.66, 4.21, 29.54], [-9.53, 5.72, 27.98], [-10.4, 4.21, 26.39], [-8.66, 4.21, 26.39], [-9.53, 5.72, 24.82], [-8.66, 4.22, 23.23], [-9.54, 5.74, 22.6], [-8.68, 4.3, 21.07], [-10.4, -4.83, 33.34], [-9.53, -3.32, 33.36], [-8.66, -4.82, 31.78], [-9.53, -3.32, 30.19], [-8.66, -4.83, 29.54], [-9.53, -3.32, 27.98], [-10.4, -4.83, 26.39], [-8.66, -4.83, 26.39], [-9.53, -3.32, 24.82], [-8.65, -4.83, 23.23], [-9.5, -3.31, 22.58], [-8.66, -4.85, 21.05], [-10.4, -1.81, 33.34], [-9.53, -0.31, 33.36], [-8.66, -1.81, 31.78], [-9.53, -0.31, 30.19], [-8.66, -1.81, 29.54], [-9.53, -0.31, 27.98], [-10.4, -1.81, 26.39], [-8.66, -1.81, 26.39], [-9.54, -0.3, 24.81], [-8.67, -1.8, 23.23], [-9.57, -0.3, 22.57], [-8.63, -1.71, 21.07], [-7.79, 2.71, 33.34], [-6.92, 4.21, 33.36], [-6.05, 2.71, 31.78], [-6.92, 4.21, 30.19], [-6.05, 2.71, 29.54], [-6.92, 4.21, 27.98], [-7.79, 2.71, 26.39], [-6.05, 2.71, 26.39], [-6.92, 4.21, 24.82], [-6.06, 2.7, 23.23], [-6.92, 4.22, 22.57], [-6.18, 2.64, 21.07], [-7.79, 5.72, 33.34], [-6.92, 7.23, 33.36], [-6.05, 5.72, 31.78], [-6.92, 7.23, 30.19], [-6.05, 5.72, 29.54], [-6.92, 7.23, 27.98], [-7.79, 5.72, 26.39], [-6.05, 5.72, 26.39], [-6.92, 7.22, 24.81], [-6.04, 5.72, 23.23], [-6.91, 7.2, 22.57], [-5.94, 5.68, 21.07], [-7.79, -3.32, 33.34], [-6.92, -1.81, 33.36], [-6.05, -3.32, 31.78], [-6.92, -1.81, 30.19], [-6.05, -3.32, 29.54], [-6.92, -1.81, 27.98], [-7.79, -3.32, 26.39], [-6.05, -3.32, 26.39], [-6.92, -1.81, 24.82], [-6.06, -3.32, 23.23], [-6.93, -1.81, 22.59], [-6.17, -3.32, 21.06], [-7.79, -0.31, 33.34], [-6.92, 1.2, 33.36], [-6.05, -0.3, 31.78], [-6.92, 1.2, 30.19], [-6.05, -0.31, 29.54], [-6.92, 1.2, 27.98], [-7.79, -0.31, 26.39], [-6.05, -0.31, 26.39], [-6.93, 1.2, 24.82], [-6.05, -0.31, 23.24], [-6.94, 1.17, 22.6], [-6.01, -0.33, 21.11]], "relaxed_positions_A": [[-6.97, 4.02, 7.25], [-1.76, 1.02, 6.97], [-3.49, 4.0, 6.97], [-5.21, 1.02, 6.96], [-6.97, 0.0, 9.99], [-5.16, 2.98, 9.84], [-3.48, 0.08, 9.83], [-8.77, 2.98, 9.84], [-3.48, 2.01, 12.71], [-8.7, 5.02, 12.71], [-6.96, 2.01, 12.71], [-5.22, 5.02, 12.71], [-6.96, 4.03, 15.56], [-1.73, 1.02, 15.45], [-3.48, 4.08, 15.48], [-5.22, 1.03, 15.46], [-6.95, 0.03, 18.18], [-5.12, 3.32, 18.61], [-3.49, -0.05, 18.47], [-8.5, 2.93, 18.61], [-0.01, 4.02, 7.25], [-5.24, 7.04, 6.97], [-6.97, -2.02, 6.97], [-8.69, -5.0, 6.96], [-0.01, 0.0, 9.99], [-8.64, -3.05, 9.84], [-6.96, 6.11, 9.83], [-1.81, 2.98, 9.84], [-6.96, -4.02, 12.71], [-1.74, 5.02, 12.71], [-10.44, -4.02, 12.71], [-8.7, -1.0, 12.71], [-10.44, -2.0, 15.56], [-5.22, 7.05, 15.44], [-6.97, -1.99, 15.44], [-8.73, -5.03, 15.5], [-0.03, 0.03, 18.22], [-8.86, -3.1, 18.64], [-7.18, 6.07, 18.6], [-1.82, 3.28, 18.61], [-3.49, -2.01, 7.25], [-8.72, 1.02, 6.97], [-0.01, 10.03, 6.97], [-1.73, 7.05, 6.96], [-3.49, 6.03, 9.99], [-1.68, 9.0, 9.84], [-0.0, 6.11, 9.83], [-5.29, -3.04, 9.84], [0.0, 8.04, 12.71], [-5.22, -1.0, 12.71], [-3.48, 8.04, 12.71], [-1.74, 11.05, 12.71], [-3.48, -1.98, 15.57], [-8.67, 1.0, 15.48], [-10.43, 4.04, 15.47], [-1.73, 7.04, 15.44], [-3.47, 6.11, 18.16], [-1.89, 9.16, 18.5], [-10.2, 0.06, 18.63], [-5.05, 9.17, 18.5], [-5.19, 4.18, 33.38], [-4.32, 5.69, 33.4], [-3.45, 4.18, 31.82], [-4.32, 5.69, 30.23], [-3.45, 4.18, 29.58], [-4.32, 5.68, 28.02], [-5.19, 4.18, 26.43], [-3.45, 4.18, 26.43], [-4.31, 5.69, 24.84], [-3.45, 4.16, 23.21], [-4.28, 5.68, 22.59], [-3.46, 4.15, 21.06], [-5.19, 7.19, 33.38], [-4.32, 8.7, 33.4], [-3.45, 7.19, 31.82], [-4.32, 8.7, 30.23], [-3.45, 7.19, 29.58], [-4.32, 8.7, 28.02], [-5.19, 7.19, 26.43], [-3.45, 7.19, 26.43], [-4.33, 8.7, 24.83], [-3.45, 7.2, 23.22], [-4.34, 8.73, 22.59], [-3.46, 7.27, 21.1], [-5.19, -1.85, 33.38], [-4.32, -0.34, 33.4], [-3.45, -1.85, 31.82], [-4.32, -0.34, 30.23], [-3.45, -1.85, 29.58], [-4.32, -0.34, 28.02], [-5.19, -1.85, 26.43], [-3.45, -1.85, 26.43], [-4.31, -0.33, 24.84], [-3.45, -1.85, 23.23], [-4.29, -0.33, 22.6], [-3.45, -1.83, 21.1], [-5.19, 1.16, 33.38], [-4.32, 2.67, 33.4], [-3.45, 1.17, 31.82], [-4.32, 2.67, 30.23], [-3.45, 1.16, 29.58], [-4.32, 2.67, 28.02], [-5.19, 1.16, 26.43], [-3.45, 1.17, 26.43], [-4.33, 2.67, 24.83], [-3.45, 1.17, 23.21], [-4.34, 2.65, 22.57], [-3.42, 1.16, 21.07], [-2.58, 5.68, 33.38], [-1.71, 7.19, 33.4], [-0.84, 5.69, 31.82], [-1.71, 7.19, 30.23], [-0.84, 5.68, 29.58], [-1.71, 7.19, 28.02], [-2.58, 5.68, 26.43], [-0.84, 5.69, 26.43], [-1.71, 7.2, 24.84], [-0.86, 5.67, 23.22], [-1.71, 7.19, 22.59], [-0.98, 5.65, 21.1], [-2.58, 8.7, 33.38], [-1.71, 10.21, 33.4], [-0.84, 8.7, 31.82], [-1.71, 10.21, 30.23], [-0.84, 8.7, 29.58], [-1.71, 10.21, 28.02], [-2.58, 8.7, 26.43], [-0.84, 8.7, 26.43], [-1.71, 10.2, 24.84], [-0.83, 8.69, 23.21], [-1.72, 10.18, 22.6], [-0.83, 8.7, 21.08], [-2.58, -0.34, 33.38], [-1.71, 1.16, 33.4], [-0.84, -0.34, 31.82], [-1.71, 1.16, 30.23], [-0.84, -0.34, 29.58], [-1.71, 1.16, 28.02], [-2.58, -0.34, 26.43], [-0.84, -0.34, 26.43], [-1.71, 1.17, 24.84], [-0.83, -0.34, 23.24], [-1.71, 1.17, 22.61], [-0.87, -0.38, 21.14], [-2.58, 2.67, 33.38], [-1.71, 4.18, 33.4], [-0.84, 2.67, 31.82], [-1.71, 4.18, 30.23], [-0.84, 2.67, 29.58], [-1.71, 4.18, 28.02], [-2.58, 2.67, 26.43], [-0.84, 2.67, 26.43], [-1.71, 4.16, 24.83], [-0.82, 2.66, 23.22], [-1.71, 4.14, 22.59], [-0.76, 2.57, 21.1], [-10.41, 1.16, 33.38], [-9.54, 2.67, 33.4], [-8.67, 1.17, 31.82], [-9.54, 2.67, 30.23], [-8.67, 1.16, 29.58], [-9.54, 2.67, 28.02], [-10.41, 1.16, 26.43], [-8.67, 1.17, 26.43], [-9.53, 2.68, 24.83], [-8.69, 1.17, 23.21], [-9.54, 2.69, 22.58], [-8.69, 1.17, 21.06], [-10.41, 4.18, 33.38], [-9.54, 5.69, 33.4], [-8.67, 4.18, 31.82], [-9.54, 5.69, 30.23], [-8.67, 4.18, 29.58], [-9.54, 5.68, 28.02], [-10.41, 4.18, 26.43], [-8.67, 4.18, 26.43], [-9.54, 5.69, 24.84], [-8.66, 4.19, 23.22], [-9.54, 5.71, 22.6], [-8.69, 4.27, 21.08], [-10.41, -4.86, 33.38], [-9.54, -3.36, 33.4], [-8.67, -4.86, 31.82], [-9.54, -3.36, 30.23], [-8.67, -4.86, 29.58], [-9.54, -3.36, 28.02], [-10.41, -4.86, 26.43], [-8.67, -4.86, 26.43], [-9.52, -3.35, 24.83], [-8.65, -4.85, 23.21], [-9.51, -3.34, 22.59], [-8.64, -4.88, 21.07], [-10.41, -1.85, 33.38], [-9.54, -0.34, 33.4], [-8.67, -1.85, 31.82], [-9.54, -0.34, 30.23], [-8.67, -1.85, 29.58], [-9.54, -0.34, 28.02], [-10.41, -1.85, 26.43], [-8.67, -1.85, 26.43], [-9.55, -0.33, 24.83], [-8.67, -1.83, 23.22], [-9.58, -0.33, 22.59], [-8.63, -1.74, 21.09], [-7.8, 2.67, 33.38], [-6.93, 4.18, 33.4], [-6.06, 2.67, 31.82], [-6.93, 4.18, 30.23], [-6.06, 2.67, 29.58], [-6.93, 4.18, 28.02], [-7.8, 2.67, 26.43], [-6.06, 2.67, 26.43], [-6.93, 4.18, 24.83], [-6.07, 2.66, 23.22], [-6.92, 4.18, 22.57], [-6.14, 2.59, 21.09], [-7.8, 5.68, 33.38], [-6.93, 7.19, 33.4], [-6.06, 5.69, 31.82], [-6.93, 7.19, 30.23], [-6.06, 5.68, 29.58], [-6.93, 7.19, 28.02], [-7.8, 5.68, 26.43], [-6.06, 5.69, 26.43], [-6.92, 7.18, 24.83], [-6.04, 5.67, 23.21], [-6.9, 7.18, 22.58], [-5.96, 5.65, 21.08], [-7.8, -3.36, 33.38], [-6.93, -1.85, 33.4], [-6.06, -3.35, 31.82], [-6.93, -1.85, 30.23], [-6.06, -3.36, 29.58], [-6.93, -1.85, 28.02], [-7.8, -3.36, 26.43], [-6.06, -3.36, 26.43], [-6.93, -1.85, 24.84], [-6.07, -3.36, 23.22], [-6.94, -1.85, 22.6], [-6.09, -3.34, 21.08], [-7.8, -0.34, 33.38], [-6.93, 1.16, 33.4], [-6.06, -0.34, 31.82], [-6.93, 1.16, 30.23], [-6.06, -0.34, 29.58], [-6.93, 1.16, 28.02], [-7.8, -0.34, 26.43], [-6.06, -0.34, 26.43], [-6.94, 1.16, 24.84], [-6.06, -0.34, 23.23], [-6.95, 1.13, 22.6], [-6.0, -0.36, 21.13]], "largest_force_eV_per_A": 0.031}, "run_times": ["structure search with the learned potential PET-MAD and D3 (252 atoms): 343 s on 16 vCPUs (AMD EPYC).", "r²SCAN+rVV10 relaxation of a slab in our DFT code, 5 runs (60 to 252 atoms): 147 to 1,021 s each on 16 vCPUs (AMD EPYC, Intel Xeon).", "r²SCAN+rVV10 single point of a slab in our DFT code, 2 runs (252 atoms): 590 to 811 s each on 60 vCPUs (Intel Xeon).", "r²SCAN+rVV10 single point of a slab in our DFT code, 3 runs (60 to 192 atoms): 101 to 337 s each on 16 vCPUs (AMD EPYC, Intel Xeon)."]}